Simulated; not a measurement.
{"formula": "Ti2(PO4)3", "space_group": "R-3c", "property": "magnetic ground state among collinear orders", "method": {"name": "r²SCAN", "program": "dft", "known_error": "On oxides and halides that come out as metals without a U in our tests, it told rightly whether a magnet has a net moment or is an antiferromagnet in 25 of 44, and gave moments to 32 of 38 that have no magnetic order. Its competing phases and elements may have used one too. Put on one zero, their energies agreed within 0.13 meV per atom in nine of ten, but about one magnetic run in fifty ended in another state."}, "notes": ["The moments are spins alone, and a site's is that within a sphere whose radius is about 0.4 of its atom's shortest bond.", "A label such as O1 counts that element's sites, in the structure's order.", "r²SCAN can give a metal moments that are too large, or that the real one lacks, and can choose the wrong order."], "caution": "Some of these results are doubtful; see the notes after them.", "structure": {"cell": {"a": 8.575, "c": 21.917}, "sites": [["Ti", "12c", 0, 0, 0.1409], ["P", "18e", 0.2816, 0, 0.25], ["O", "36f", 0.0312, 0.1964, 0.1937], ["O", "36f", 0.0314, 0.1989, 0.9076]], "relaxed_in": "r²SCAN", "starting_structure": "a calculated one from the Materials Project"}, "values": {"magnetic_order": "ferromagnetic", "kind_of_order_is_decided_in_this_method": false, "net_moment_μB_per_formula_unit": 1.0, "magnetisation_T": 0.05, "site_moments_μB": {"O1": 0.08, "O2": 0.07}, "spin_polarisation_at_fermi_level_percent": -92, "whole_band_gap_of_the_insulating_spin_eV": 3.38, "list_of_orders": [{"order": "parallel spins", "energy_meV_per_magnetic_atom": 0}, {"order": "no moments", "energy_meV_per_magnetic_atom": 2.6}]}, "ground_state": {"method": "r²SCAN", "program": "dft", "energy_above_hull_meV_per_atom": 55}, "notes_on_the_results": {"notes": ["By their coarse meshes of k-points, the list's energies can be several meV off.", "The polarisation is averaged over about 0.1 eV, and is negative since it favours the minority spin.", "The magnetic order is undecided, since the lowest states are too close to rank with confidence. One of them has no moments, and the values are for another.", "No state is clearly lower than this one, of those found from eight collinear starts. The list's distances and energies, per O, are from rougher runs with fewer k-points, on the structure relaxed from parallel spins. With the full k-points, and relaxed only where that promised a gain, the best other state lies 2.4 meV per O higher. One rougher run, whose opposed spins are slight within the atomic spheres, ended 1.8 meV per O above parallel spins, and isn't counted among the other states.", "The ground state's Fermi level lies about 0.2 eV below a gap of about 3.1 eV, with 2 holes between them for every 34 atoms. It is a half-metal, with its gap in the majority spin. The polarisation's average reaches an edge of that gap, so the polarisation isn't a half-metal's 100% in the other spin, and the crystal may only be near one. The crystal's carriers and moments are those of holes in its anions' p bands. A functional without exact exchange spreads such holes too far, and so can a hybrid on the same symmetric structure. A real crystal would probably trap them, on single anions or in bonds between two, and not be a magnetic metal."]}}